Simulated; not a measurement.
{"formula": "Gd3AcV4O16", "space_group": "C222", "property": "electric field gradients and quadrupole couplings", "method": {"name": "r²SCAN", "program": "dft", "known_error": "In our tests on 74 crystals, none a known magnet or with a U, 83 quadrupole couplings lay typically 10% from the measured ones, but small ones can be far off, and in four salts with nearly degenerate d orbitals Fe's Mössbauer splittings were mostly 1.6 to 3 times too large."}, "notes": ["The gradients are for atoms at rest. Vzz is the tensor's principal value of largest size. A coupling is the size of eQVzz/h, for the isotope's tabulated quadrupole moment Q (Stone, IAEA, INDC(NDS)-0833, 2021). A site's number counts its element's sites in the structure's order.", "Spin–orbit coupling is left out, which can move the gradients at and beside Gd. In our tests it moved some heavy elements' by next to nothing, and Bi's in Bi₂Se₃ by over half.", "The gradient at Gd1 and Gd2 is less sure than the known error says: in our tests on three metals, Gd's was 0.4 to 1.6 times the measured one.", "We haven't compared a gradient at Ac with measurement, so the known error doesn't cover it.", "The gradients are those of the magnetic state, whose order, uneven filling of the orbitals or slight distortion can give a site a gradient or an asymmetry that the structure's symmetry forbids. Where it makes a site's atoms differ, the largest is given. An NQR line leaves out the hyperfine field of that order, which would split it.", "The remaining notes are on the crystal's structure and ground state.", "In a wide-gap oxide of Ti, V, Nb, Ta, Mo or W, the gap in r²SCAN is typically 0 to 15% below the measured edge of absorption, by our tests.", "r²SCAN can choose the wrong magnetic order, or give one to a crystal that really has none."], "caution": "The crystal's structure or ground state is in some doubt; see the notes after the results.", "structure": {"cell": {"a": 6.442, "b": 10.295, "c": 10.408}, "sites": [["Gd", "2a", 0, 0, 0], ["Gd", "4k", 0.25, 0.25, 0.2432], ["Ac", "2c", 0.5, 0, 0.5], ["V", "2b", 0, 0.5, 0], ["V", "2d", 0, 0, 0.5], ["V", "4k", 0.25, 0.25, 0.7624], ["O", "8l", 0.0766, 0.3366, 0.6732], ["O", "8l", 0.0786, 0.1581, 0.8493], ["O", "8l", 0.1609, 0.0935, 0.4075], ["O", "8l", 0.1696, 0.4095, 0.0898]], "relaxed_in": "r²SCAN", "starting_structure": "a guess, made by putting other elements into another crystal's structure, and relaxing or resizing it with learned potentials"}, "values": {"sites": {"Gd1": {"Vzz_1e21_V_per_m2": 11.8, "asymmetry": 0.37, "isotope": "155Gd", "quadrupole_coupling_size_MHz": 361, "highest_NQR_line_MHz": 185}, "Gd2": {"Vzz_1e21_V_per_m2": 5.03, "asymmetry": 0.34, "isotope": "155Gd", "quadrupole_coupling_size_MHz": 154, "highest_NQR_line_MHz": 78.7}, "Ac": {"Vzz_1e21_V_per_m2": 8.56, "asymmetry": 0.68}, "V1": {"Vzz_1e21_V_per_m2": -3.98, "asymmetry": 0.07, "Vzz_axis": "along a", "isotope": "51V", "quadrupole_coupling_size_MHz": 5.01, "highest_NQR_line_MHz": 1.07}, "V2": {"Vzz_1e21_V_per_m2": -1.94, "asymmetry": 0.03, "Vzz_axis": "along a", "isotope": "51V", "quadrupole_coupling_size_MHz": 2.43, "highest_NQR_line_MHz": 0.522}, "V3": {"Vzz_1e21_V_per_m2": -5.45, "asymmetry": 0.03, "Vzz_axis": "along a", "isotope": "51V", "quadrupole_coupling_size_MHz": 6.86, "highest_NQR_line_MHz": 1.47}, "O1": {"Vzz_1e21_V_per_m2": 2.11, "asymmetry": 0.4, "isotope": "17O", "quadrupole_coupling_size_MHz": 1.31, "highest_NQR_line_MHz": 0.381}, "O2": {"Vzz_1e21_V_per_m2": 2.01, "asymmetry": 0.61, "isotope": "17O", "quadrupole_coupling_size_MHz": 1.24, "highest_NQR_line_MHz": 0.351}, "O3": {"Vzz_1e21_V_per_m2": 2.14, "asymmetry": 0.41, "isotope": "17O", "quadrupole_coupling_size_MHz": 1.32, "highest_NQR_line_MHz": 0.385}, "O4": {"Vzz_1e21_V_per_m2": 2.15, "asymmetry": 0.59, "isotope": "17O", "quadrupole_coupling_size_MHz": 1.33, "highest_NQR_line_MHz": 0.378}}}, "ground_state": {"method": "r²SCAN", "program": "dft", "energy_above_hull_meV_per_atom": 15, "magnetic_order": "ferrimagnetic", "kind_of_order_is_decided_in_this_method": false}, "notes_on_the_results": {"notes": ["By Löwdin's projections, V1's d orbitals hold 3.26 electrons, and dxy + dx²−y² − (dxz + dyz)/2 − dz² is −0.01, with z along the axis of Vzz; V2's d orbitals hold 3.28 electrons, and dxy + dx²−y² − (dxz + dyz)/2 − dz² is −0.02, with z along the axis of Vzz; V3's d orbitals hold 3.26 electrons, and dxy + dx²−y² − (dxz + dyz)/2 − dz² is −0.03, with z along the axis of Vzz. These counts move charge from anions to cations, so they compare only between sites with like neighbours, and to about 0.03 electron. A positive imbalance makes Vzz more positive, but uneven p orbitals, which aren't counted, often outweigh it.", "The remaining notes are on the crystal's structure and ground state.", "The magnetic order is undecided, since the lowest states are too close to rank with confidence."]}, "run_times": {"this_property": ["r²SCAN single point with electric field gradients (24 atoms, 120 k-points, spin-polarised): 3.3 min on 16 vCPUs (Intel Xeon).", "r²SCAN single point (24 atoms, 120 k-points, spin-polarised): 3.5 min on 16 vCPUs (Intel Xeon).", "Together these used 1.8 vCPU-hours."]}}